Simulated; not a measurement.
{"formula": "CdTe", "space_group": "F-43m", "property": "a dopant's or impurity's charge states, levels and formation energy", "of": {"defect": "Cl on Te's site"}, "series": ["Guests on Te's site in CdTe (F-43m)", "Cl on Te's site in different crystals"], "results": {"r²SCAN+rVV10": {"method": {"name": "r²SCAN+rVV10 supercell at one k-point, searched from several starting structures in PBEsol, corrected for its size, and set against HSE06's band edges, with the energies of the states that are stable or nearly so from a larger supercell of 128 atoms at four k-points", "program": "VASP 6.6.1 for the supercells and the alignment of the band edges, and our DFT code for the host's permittivities, gap in HSE06 and competing phases, with our own scripts for the search, the relaxations and the size correction", "known_error": "As it's run here, 16 levels of single donors were 0.12 eV from measured ones on average, or 39% of their mean depth. It gave no value for 4 more, which may be the harder ones. The tests of the method as it's run here weren't blind: the calculation, and our rules for which values count, were refined after results on those cases had been seen, though nothing was fitted to them. With earlier builds and no larger supercell, a blind test missed our pass mark on 20 donors, whose depths were 0.15 eV from measured ones on average (75% of the mean depth). Formation energies were checked only for 8 interstitial 3d metals in Si, and were 0.43 eV (16%) from measured ones on average, and mostly too low.", "formation_energies": "They are VASP's, all lowered by 0.05 eV, which is our DFT code's difference from it on single points at a charge of +1, each with its own elements. That is because VASP's PAW files here are lighter."}, "values": {"host_band_gap_in_HSE06_eV": 1.57, "stable_charges": [1, 0], "transition_levels": [{"charges": "+1/0", "rests_on": "a hydrogen-like model with r²SCAN's band mass", "above_valence_band_eV": 1.56, "below_conduction_band_eV": 0.01, "kind": "shallow donor"}], "formation_energy_with_fermi_level_at_valence_band_top_eV": {"+1": -0.34, "0": 1.22, "-1": 2.88}, "formation_energy_with_fermi_level_in_mid_gap_eV": 0.44, "growth_for_these_energies": {"favours_the_defect": "most", "chemical_potentials_from_elements_at_0_K_eV": {"Cl": -2.14, "Te": -1.03}, "in_equilibrium_with": ["elemental Cd", "solid CdCl₂ from the Materials Project"]}}, "bader_charges": {"method": "Bader's partition of r²SCAN+rVV10's density in our DFT code, on VASP's structures and spins, in units of e. They are usually much smaller than formal charges.", "by_the_cell's_charge": {"+1": {"guest": -0.68, "atom_that_it_replaces": -0.61, "nearest_neighbours": [{"element": "Cd", "count": 3, "mean_charge": 0.72, "in_the_perfect_crystal": 0.61}]}}}, "second_code": {"method": "Our DFT code repeated the stable states in r²SCAN+rVV10 as single points on VASP's structures and spins, with its own PAW files and its own energies of the elements. It then searched each for a lower electronic state, with the spin free and the atoms held. The structures, the band edges, any change in a larger supercell and any hydrogen-like estimate are taken from the first calculation, so those aren't checked.", "formation_energy_from_the_elements_in_mid_gap": {"VASP_eV": -0.62, "dft_eV": -0.66, "difference_as_percent": -7.8}, "search_by_charge": {"+1": "It found no state more than 0.05 eV lower."}}}, "HSE06": {"method": {"name": "HSE06 supercell at one k-point, with the atoms relaxed from where r²SCAN+rVV10 left them after a search in PBEsol, and corrected for its size, with r²SCAN+rVV10's changes of energy in a larger supercell of 128 atoms at four k-points", "program": "Our DFT code, after the semilocal runs in VASP 6.6.1, with our own scripts for the search, the relaxations and the size correction", "known_error": "As it's run here, 19 levels of single donors were 0.10 eV from measured ones on average, or 32% of their mean depth. It gave no value for 1 more, which may be the harder ones. The tests of the method as it's run here weren't blind: the calculation, and our rules for which values count, were refined after results on those cases had been seen, though nothing was fitted to them. With an earlier build of VASP, no larger supercell and the atoms held, a blind test missed our pass mark on 20 donors, whose depths were 0.13 eV from measured ones on average (59% of the mean depth)."}, "values": {"host_band_gap_eV": 1.58, "stable_charges": [1, 0], "transition_levels": [{"charges": "+1/0", "rests_on": "a hydrogen-like model with r²SCAN's band mass", "above_valence_band_eV": 1.56, "below_conduction_band_eV": 0.01, "kind": "shallow donor"}]}}, "DD-RSH-CAM": {"method": {"name": "DD-RSH-CAM supercell at one k-point, with the atoms relaxed from where r²SCAN+rVV10 left them after a search in PBEsol, and corrected for its size, with r²SCAN+rVV10's changes of energy in a larger supercell of 128 atoms at four k-points", "program": "Our DFT code, after the semilocal runs in VASP 6.6.1, with our own scripts for the search, the relaxations and the size correction", "known_error": "As it's run here, 20 levels of single donors were 0.15 eV from measured ones on average, or 50% of their mean depth, and mostly too deep. The tests of the method as it's run here weren't blind: the calculation, and our rules for which values count, were refined after results on those cases had been seen, though nothing was fitted to them. With an earlier build of VASP, no larger supercell and the atoms held, a blind test missed our pass mark on 17 donors, whose depths were 0.19 eV from measured ones on average (79% of the mean depth)."}, "values": {"host_band_gap_eV": 1.96, "stable_charges": [1, -1], "further_charges_may_be_stable": true, "transition_levels": [{"charges": "+1/-1", "above_valence_band_eV": 1.95, "below_conduction_band_eV": 0.01}]}}}, "agreement": "The functionals r²SCAN+rVV10, HSE06 and DD-RSH-CAM agree that this defect can turn positive (a donor level), but not on whether it can also turn negative (an acceptor level): in r²SCAN+rVV10 and HSE06 it is stable at a charge of +1 and 0; in DD-RSH-CAM at +1 and −1. A level counts here however deep it is, and needn't dope the crystal. Further charges may be stable in DD-RSH-CAM. The one level that can be compared is (+1/0): r²SCAN+rVV10 and HSE06 make it shallow by the same hydrogen-like model, and differ by under 1% of the gap. These results aren't independent: the hybrids start from r²SCAN+rVV10's structures and spins, or from each other's, and try no other charge, and r²SCAN+rVV10 takes HSE06's band edges.", "formation_energy_from_the_elements_in_mid_gap": {"about": "The guest comes from its element at 0 K, and any atom that it replaces returns to its own, so no compound limits their chemical potentials. The Fermi level is in the middle of HSE06's gap, and each method has its own lowest charge there. The elements have r²SCAN's structures and magnetic orders in each method, but for weak moments and moves worth under 0.05 eV, and any change that r²SCAN found in a larger supercell is added in each. Unless it's noted otherwise, the r²SCAN and rev-vdW-DF2 values are VASP's, shifted by our DFT code's difference from it on single points in r²SCAN. The HSE06 value comes from the same code and supercells as its levels, with no dispersion forces. The rev-vdW-DF2 value comes from single points in VASP on r²SCAN's structures and spins, at each charge within 0.5 eV of the lowest in r²SCAN. HSE06's and rev-vdW-DF2's formation energies haven't been checked against measurements.", "r²SCAN+rVV10": {"program": "VASP, shifted towards our DFT code", "charge": 1, "energy_eV": -0.66}, "HSE06": {"program": "our DFT code", "charge": 1, "energy_eV": -0.48, "by_charge_with_fermi_level_at_valence_band_top_eV": {"+1": -1.27}}, "rev-vdW-DF2": {"program": "VASP, shifted towards our DFT code", "charge": 1, "energy_eV": -0.72}, "agreement": {"on_the_sign": "they agree", "spread_eV": 0.24, "spread_as_percent_of_the_mean_size": 39}}, "explaining_quantities": {"about": "These are for the first supercell, and the charges that came out stable, except those whose energy is only an estimate. Each functional relaxes from the last one's structure, and stops once it's predicted to gain under 8 meV more (16 in r²SCAN, after its first step), so distances may be a few hundredths of an Å off its own minimum, or still the last one's. One k-point can split bonds that should be equal, by as much as 6% for a soft centre in a narrow gap, and so a splitting of that size doesn't show a real distortion. A guest's move off its site may be false too. Orbitals are Kohn–Sham ones at the supercell's one k-point, which misses the band edges, and count from that functional's own valence-band top with no correction for the cell's charge, so they aren't transition levels. The nearest atoms needn't all be bonded.", "host_band_edges_on_r²SCAN+rVV10's_structure_with_the_mean_potentials_aligned": {"r²SCAN+rVV10": {"valence_band_top_eV": 0.0, "conduction_band_bottom_eV": 1.17}, "HSE06": {"valence_band_top_eV": -0.25, "conduction_band_bottom_eV": 1.32}}, "host_static_permittivity_in_r²SCAN_principal_values": [10.4, 10.4, 10.4], "r²SCAN+rVV10": {"moments_and_shares": "within VASP's atomic spheres", "nearest_atoms_of_the_replaced_atom_Å": {"Cd": [2.81, 2.82, 2.83, 2.83]}, "by_charge": {"+1": {"no_atom_moved_in_this_functional": true, "nearest_atoms_Å": {"Cd": [2.73, 2.77, 2.82, 3.65]}, "guest_off_its_site_Å": 0.3, "largest_move_of_a_host_atom_Å": 0.52, "the_cell's_moment_μB": 0, "highest_filled_orbital": {"eV": -0.14, "percent_on_the_guest": 0}, "lowest_empty_orbital": {"eV": 1.93, "percent_on_the_guest": 3}}}}, "HSE06": {"moments_and_shares": "Hirshfeld's and Voronoi's, in our DFT code", "nearest_atoms_of_the_replaced_atom_Å": {"Cd": [2.81, 2.82, 2.83, 2.83]}, "by_charge": {"+1": {"no_atom_moved_in_this_functional": true, "nearest_atoms_Å": {"Cd": [2.73, 2.77, 2.82, 3.65]}, "guest_off_its_site_Å": 0.3, "largest_move_of_a_host_atom_Å": 0.52, "the_cell's_moment_μB": 0, "highest_filled_orbital": {"eV": -0.17, "percent_on_the_guest": 0}, "lowest_empty_orbital": {"eV": 2.39, "percent_on_the_guest": 4}}}}, "DD-RSH-CAM": {"moments_and_shares": "Hirshfeld's and Voronoi's, in our DFT code", "nearest_atoms_of_the_replaced_atom_Å": {"Cd": [2.81, 2.82, 2.83, 2.83]}, "by_charge": {"+1": {"nearest_atoms_Å": {"Cd": [2.72, 2.76, 2.8, 3.56]}, "guest_off_its_site_Å": 0.26, "largest_move_of_a_host_atom_Å": 0.48, "the_cell's_moment_μB": 0, "highest_filled_orbital": {"eV": -0.18, "percent_on_the_guest": 0}, "lowest_empty_orbital": {"eV": 2.73, "percent_on_the_guest": 6}}, "-1": {"nearest_atoms_Å": {"Cd": [2.58, 2.59, 3.19, 3.29]}, "guest_off_its_site_Å": 1.21, "largest_move_of_a_host_atom_Å": 1.21, "the_cell's_moment_μB": 0, "highest_filled_orbital": {"eV": 0.8, "percent_on_the_guest": 7}, "lowest_empty_orbital": {"eV": 2.98, "percent_on_the_guest": 1}}}}}, "structure": {"host": {"relaxed_in": "r²SCAN+rVV10", "relaxed_by": "our DFT code", "cell": {"a": 6.517}, "sites": [["Cd", "4a", 0, 0, 0], ["Te", "4c", 0.25, 0.25, 0.25]], "starting_structure": "a measured one from the Crystallography Open Database"}, "defect_in_r²SCAN+rVV10": {"supercell_vectors_Å": [[9.775, 0.0, -9.775], [0.0, 9.775, -9.775], [9.775, 9.775, 0.0]], "the_16_nearest_atoms_from_the_guest_by_charge_Å": {"+1": [["Cd", -1.76, -1.46, -1.49], ["Cd", 1.51, -1.47, 1.79], ["Cd", 1.52, 1.82, -1.52], ["Cd", -2.09, 2.14, 2.1], ["Te", -0.11, -3.07, -3.08], ["Te", 3.09, -3.07, 0.12], ["Te", 3.09, 0.13, -3.09], ["Te", -3.39, -3.05, 0.17], ["Te", -0.17, -3.05, 3.4], ["Te", -3.4, 0.19, -3.07], ["Te", -0.17, 3.42, -3.08], ["Te", 3.09, 0.19, 3.41], ["Te", 3.08, 3.42, 0.18], ["Te", -3.45, 0.15, 3.46], ["Te", -3.46, 3.48, 0.12], ["Te", -0.11, 3.48, 3.47]]}}}, "notes": {"on all the methods": ["Charges from +1 to −1 were calculated, in a supercell of 54 atoms whose images lie 13.8 Å apart. There, at one mean-value k-point, away from Γ, VASP relaxed 36 defect structures with PBEsol, and then, with r²SCAN+rVV10, the best at each charge that the defect held. A relaxation stops, often at its first step in the second functional, once it is predicted to gain under 4 meV more in the first or 8 meV in the second (16 after its first step), and that gain is counted. One that runs out of steps may have up to 50 meV left. The size correction (after Kumagai and Oba) uses a static permittivity of 10.4. Of the structures in PBEsol, 20 began from random distortions, at charges of +1, 0 and −1. Where PBEsol left other forms near the best there, the lowest few were relaxed in r²SCAN+rVV10 too. Last, four in PBEsol began from the best structure of a nearby charge. That stage found no clearly lower state that is counted. Since the first supercell's size can decide between close structures, two more of them, at a charge of +1, were relaxed in r²SCAN+rVV10 in a larger one too. No clearly lower state came of that.", "At a charge of −1 the extra electrons spread widely from each of the search's usual starting structures that settled in PBEsol, whose conduction band lies too low. So four distorted starting structures were relaxed again at a k-point where that band lies 0.73 eV higher. The lowest structure that kept those electrons localised was relaxed in r²SCAN+rVV10 at the usual k-point, and kept them there too.", "Only the nearest neighbours are listed, so longer bonds may be left out.", "Every value leaves out spin–orbit coupling, which in r²SCAN+rVV10 narrows the host's gap by 0.26 eV (22%).", "The host was relaxed with its symmetry kept. On a coarser k-mesh that both codes took, VASP's gap with the supercell's PAW files differs from our DFT code's in HSE06 by −0.092 eV (−5.8%), and in DD-RSH-CAM by −0.060 eV (−3.1%). The conduction-band bottom is set by our DFT code's gap, so depths below it from VASP's cells would change by as much against VASP's own.", "DD-RSH-CAM's share of exact exchange comes from the electronic permittivity in r²SCAN, and wasn't made self-consistent. Fitted to the screening in the random-phase approximation on r²SCAN's bands, its inverse range is 1.14 Å⁻¹.", "The search can still miss a lower structure. In 91 settled defects of a random sample, twelve further random starting structures at each charge that they held lowered the least energy at some Fermi level by over 0.1 eV in 11, in r²SCAN's first supercell. The median of those falls was 0.4 eV (17% of the gap), and the largest 1.9 eV. Counting unstable charges too, 27 of 424 states fell by over 0.1 eV. This record's values include no such further random structures.", "To scale any error here, 0.1 eV is 6.3% of this crystal's gap in HSE06. The tests and other runs of ours that the methods' notes cite mostly used earlier builds of the programs."], "on r²SCAN+rVV10": ["Aligned by the mean electrostatic potential, HSE06's valence-band top lies 0.25 eV below r²SCAN+rVV10's, and its conduction-band bottom 0.15 eV above r²SCAN+rVV10's, whose gap is 1.17 eV with the supercell's settings. Unless it is said below, a deep level stays put while those edges move, so its depth changes by that edge's shift.", "With r²SCAN+rVV10, VASP also relaxed the states that are stable or nearly so in a larger supercell, of 128 atoms whose images lie 18.4 Å apart, and corrected them likewise. That changed their energies by −0.01 eV at +1 and −0.03 eV at −1. In that cell they and the perfect crystal were last relaxed with four k-points in place of one, which by itself changed their energies by up to 0.01 eV. The results include those changes, while the structures are the first cell's. Any other charge takes the change of the nearest one that was repeated. Counting from the valence-band top, the first cell alone gave (+1/0) shallow, about 0.013 eV from the conduction-band bottom by a hydrogen-like model.", "The level (+1/0) is shallow: no deeper state of its electron was found by a search that began in PBEsol, and a hydrogen-like model with a calculated band mass of 0.11 free-electron masses binds it by roughly 0.013 eV. No negative state was found to be stable in the gap (though the crossing (+1/−1) lies only 0.04 eV inside the conduction band).", "At a charge of +1, it has 3 Cd at 2.73 to 2.82 Å, where Te had 4 Cd at 2.82 Å (of which 1 Cd is now 3.65 Å away), and lies 0.3 Å off the site.", "At a charge of −1 it or the atoms near it can rearrange, but the best such structure that was found misses being stable by 0.09 eV where it comes nearest: it has 2 Cd at 2.60 Å, where Te had 4 Cd at 2.82 Å (of which 2 Cd are now 3.20 to 3.29 Å away), and lies 1.2 Å off the site, and one Cd atom has moved 1.2 Å off its site.", "Cl₂ is taken as no richer than at 1000 K and 1 bar, and all else is at 0 K. With the Fermi level less than 0.34 eV above the valence-band top its energy is below zero, so it would form until it had pushed the Fermi level back.", "The chemical potentials rest on energies at 0 K in r²SCAN+rVV10, by our DFT code, of the elements, the host and any competing phases, each relaxed within its symmetry and searched for lower magnetic states in small cells. Those phases were picked from lists of known and predicted crystals by earlier calculations and learned potentials' estimates, so one may have been missed. Unmeasured cells that seem to be only the host with a little of the guest weren't counted."], "on HSE06": ["Our DFT code then relaxed the perfect cell and three of the defect's structures in HSE06, on the same lattice but without dispersion forces. The perfect cell's atoms hardly moved. The valence-band top is the perfect cell's highest level, moved by HSE06's step from its k-point to the true top, and the gap of 1.6 eV is HSE06's by our DFT code.", "At each structure's end our DFT code searched for a lower electronic state, with the net spin free. The atoms were held in that search, so it can miss a state that is lower only once they have moved. For the states that count it found none more than 0.03 eV lower.", "With r²SCAN+rVV10, VASP also relaxed the states that are stable or nearly so in a larger supercell, of 128 atoms whose images lie 18.4 Å apart, and corrected them likewise. That changed their energies by −0.01 eV at +1 and −0.03 eV at −1. In that cell they and the perfect crystal were last relaxed with four k-points in place of one, which by itself changed their energies by up to 0.01 eV. HSE06 wasn't run in that cell, and its energies at those charges are given the same changes. Any other charge takes the change of the nearest one that was repeated.", "As the Fermi level rises through the gap, the defect's charge goes from +1 to 0. (+1/0) is shallow: no deeper state of its electron was found, and a hydrogen-like model with a calculated band mass of 0.11 free-electron masses binds it by roughly 0.013 eV. No negative state was found to be stable in the gap (though the crossing (+1/−1) lies only 0.18 eV inside the conduction band).", "Counting from the valence-band top, the study from r²SCAN+rVV10's energies, in the same gap, has (+1/0) shallow, about 0.013 eV from the conduction-band bottom by a hydrogen-like model.", "At a charge of +1, it has 3 Cd at 2.73 to 2.82 Å, where Te had 4 Cd at 2.82 Å (of which 1 Cd is now 3.65 Å away), and lies 0.3 Å off the site.", "At a charge of −1 it can rearrange, but the best such structure that was found misses being stable by 0.37 eV where it comes nearest: it has 2 Cd at 2.59 Å, where Te had 4 Cd at 2.82 Å (of which 2 Cd are now 3.21 to 3.30 Å away), and lies 1.2 Å off the site, and one Cd atom has moved 1.2 Å off its site.", "The defect's own relaxation in HSE06 gained 0.00 eV at +1, 0.00 eV at 0 and 0.01 eV at −1.", "A shallow level's depth isn't the hybrid's own, since the model takes the mass and permittivity that the study in r²SCAN used."], "on DD-RSH-CAM": ["Our DFT code then relaxed the perfect cell and three of the defect's structures in DD-RSH-CAM, on the same lattice but without dispersion forces. The perfect cell's atoms hardly moved. The valence-band top is the perfect cell's highest level, moved by DD-RSH-CAM's step from its k-point to the true top, and the gap of 2.0 eV is DD-RSH-CAM's by our DFT code. DD-RSH-CAM's share of exact exchange falls from 100% at short range to 13% at long range, which is the inverse of the crystal's electronic permittivity, and is half way between at 0.4 Å.", "At each structure's end our DFT code searched for a lower electronic state, with the net spin free. The atoms were held in that search, so it can miss a state that is lower only once they have moved. For the states that count it found none more than 0.03 eV lower.", "With r²SCAN+rVV10, VASP also relaxed the states that are stable or nearly so in a larger supercell, of 128 atoms whose images lie 18.4 Å apart, and corrected them likewise. That changed their energies by −0.01 eV at +1 and −0.03 eV at −1. In that cell they and the perfect crystal were last relaxed with four k-points in place of one, which by itself changed their energies by up to 0.01 eV. DD-RSH-CAM wasn't run in that cell, and its energies at those charges are given the same changes. Any other charge takes the change of the nearest one that was repeated.", "As the Fermi level rises through the gap, the defect's charge goes from +1 to −1. (+1/−1) lies 1.95 eV above the valence-band top and 0.01 eV below the conduction-band bottom. It takes more than one electron at once, but there the charge 0 lies 0.00 eV higher by a hydrogen-like estimate, so near that a negative U isn't shown.", "Counting from the valence-band top, the study from r²SCAN+rVV10's energies, in HSE06's gap of 1.6 eV, has (+1/0) shallow, about 0.013 eV from the conduction-band bottom by a hydrogen-like model.", "At a charge of +1, it has 3 Cd at 2.72 to 2.80 Å, where Te had 4 Cd at 2.82 Å (of which 1 Cd is now 3.56 Å away), and lies 0.3 Å off the site. At a charge of −1, it has 2 Cd at 2.58 Å, where Te had 4 Cd at 2.82 Å (of which 2 Cd are now 3.19 to 3.29 Å away), and lies 1.2 Å off the site, and one Cd atom has moved 1.2 Å towards the defect's site.", "The defect's own relaxation in DD-RSH-CAM gained 0.01 eV at +1, 0.02 eV at 0 and 0.01 eV at −1.", "A charge of 0 came out stable in r²SCAN, and here its energy is only an estimate, so the level that skips it may be false.", "The level (+1/−1) lies so near the conduction-band bottom that the charge −1 may not be stable."]}, "run_times": ["HSE06 single point, with a search for lower states, in our DFT code (54 atoms): 748 s on 8 vCPUs (Intel Xeon).", "HSE06 relaxation, with a search for lower states, in our DFT code, 4 runs (54 atoms): 460 to 1,218 s each on 8 vCPUs (AMD EPYC, Intel Xeon).", "HSE06 band edges of the host in our DFT code (2 atoms): 11 s on 16 vCPUs (AMD EPYC).", "DD-RSH-CAM single point, with a search for lower states, in our DFT code (54 atoms): 613 s on 8 vCPUs (AMD EPYC).", "DD-RSH-CAM relaxation, with a search for lower states, in our DFT code, 4 runs (54 atoms): 520 to 3,608 s each on 8 vCPUs (AMD EPYC, Intel Xeon).", "DD-RSH-CAM band edges of the host in our DFT code (2 atoms): 12 s on 16 vCPUs (AMD EPYC).", "HSE06 single point of a reference in our DFT code, 2 runs (2 to 3 atoms): 5 to 32 s each on 8 vCPUs (AMD EPYC).", "r²SCAN+rVV10 single point, with a search for lower states, in our DFT code, 2 runs (54 atoms): 55 to 66 s each on 8 vCPUs (AMD EPYC).", "r²SCAN+rVV10 single point of a reference in our DFT code, 2 runs (2 to 3 atoms): 3 to 12 s each on 8 vCPUs (AMD EPYC)."]}